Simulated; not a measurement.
{"formula": "Rb2Cu2Si8O19", "space_group": "P2_1/m", "property": "a calculation that gave no result", "of": {"calculation": "magnetocrystalline anisotropy", "settings": {"functional": "r2SCAN", "self-consistent": false}}, "method": {"name": "magnetocrystalline anisotropy, for the crystal as relaxed in r²SCAN+U (U = 3 eV on Cu)", "program": "dft"}, "notes": ["The remaining notes are on the crystal's structure and ground state.", "In our tests on ten oxides and oxychlorides of divalent Cu, the gap in r²SCAN with a U missed measured ones by 0.4 eV on average, and was from 1.0 too narrow to 0.4 too wide.", "r²SCAN+U can choose the wrong magnetic order, or give one to a crystal that really has none."], "structure": {"cell": {"a": 9.832, "b": 8.41, "c": 11.517, "beta": 95.47}, "sites": [["Rb", "2e", 0.0314, 0.25, 0.5609], ["Rb", "2e", 0.399, 0.25, 0.0263], ["Cu", "4f", 0.3494, 0.0083, 0.5187], ["Si", "4f", 0.0689, 0.0649, 0.889], ["Si", "4f", 0.1552, 0.0688, 0.2846], ["Si", "4f", 0.3104, 0.562, 0.7754], ["Si", "4f", 0.4219, 0.5658, 0.2595], ["O", "2a", 0, 0, 0], ["O", "2e", 0.1096, 0.25, 0.9098], ["O", "2e", 0.1022, 0.25, 0.258], ["O", "2e", 0.6208, 0.25, 0.7619], ["O", "2e", 0.652, 0.25, 0.219], ["O", "4f", 0.0345, 0.5486, 0.227], ["O", "4f", 0.1845, 0.0268, 0.4187], ["O", "4f", 0.2107, 0.5283, 0.8786], ["O", "4f", 0.2504, 0.0046, 0.6528], ["O", "4f", 0.2904, 0.0426, 0.2125], ["O", "4f", 0.4567, 0.0247, 0.8236], ["O", "4f", 0.4696, 0.5244, 0.3936]], "relaxed_in": "r²SCAN+U (U = 3 eV on Cu)", "starting_structure": "a measured one from the Crystallography Open Database"}, "ground_state": {"method": "r²SCAN+U", "program": "dft", "energy_above_hull_meV_per_atom": 0, "magnetic_order": "antiferromagnetic"}, "notes_on_the_results": {"notes": ["The anisotropy is not settled, since second variation couldn't be solved, and self-consistent runs alone aren't made for an order of so low a symmetry. The finest k-mesh has 12 points, with a smearing of 0.05 eV."]}, "run_times": {"this_calculation": ["r²SCAN single point with force-theorem magnetic anisotropy, stopped by an error (62 atoms, 12 k-points, spin-polarised): 7.7 min on 16 vCPUs (AMD EPYC).", "r²SCAN single point (62 atoms, 12 k-points, spin-polarised): 80 s on 16 vCPUs (AMD EPYC).", "pymatgen, Ewald sums of magnetic dipoles: 1 s on 4 vCPUs (AMD EPYC).", "Together these used 2.4 vCPU-hours."]}}